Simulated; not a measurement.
{"formula": "Sr4Sb2O", "space_group": "P2_1/m", "property": "refractive index and optical absorption", "method": {"name": "r²SCAN+rVV10 by independent particles, moved to HSE06's gap, without excitons, local fields, phonons or spin–orbit coupling", "program": "dft", "known_error": "In our tests on 54 crystals with direct gaps over 1.2 eV, it missed the refractive index measured below the gap by 3% on average, while Abbe numbers were about a quarter too high, and absorption near the edge was often only half the measured."}, "notes": ["If p, d or f levels of Sb form a band edge, spin–orbit coupling mixes them, which can brighten a weak or forbidden transition, though not one that parity forbids, and can shrink the spread between polarisations.", "The onsets share the error of HSE06's gap. In our tests on 150 semiconductors to which it gave 1 to 4 eV, HSE06 missed the measured gap by 0.3 eV on average, and was up to about 1 eV too narrow in ionic ones.", "The remaining notes are on the crystal's structure and ground state.", "Without spin–orbit coupling, a narrow gap in r²SCAN+rVV10 of a compound of Sb, Te, Hg or Tl can be too wide as well as too narrow."], "caution": "Some of these results are doubtful; see the notes after them.", "structure": {"cell": {"a": 6.962, "b": 7.236, "c": 9.708, "beta": 110.56}, "sites": [["Sr", "2e", 0.0701, 0.25, 0.3486], ["Sr", "2e", 0.1232, 0.25, 0.9486], ["Sr", "4f", 0.5049, 0.0077, 0.2658], ["Sb", "2e", 0.6951, 0.25, 0.0362], ["Sb", "2e", 0.7979, 0.25, 0.5806], ["O", "2e", 0.28, 0.25, 0.2082]], "relaxed_in": "r²SCAN+rVV10", "starting_structure": "a calculated one from the Alexandria database"}, "values": {"refractive_index_at_long_wavelengths": 2.8, "electronic_permittivity": 7.83, "refractive_index_at_589_nm": 3.38, "refractive_index_at_589_nm_by_polarisation": {"nearly perpendicular to the ab plane": 3.27, "along b": 3.36, "at 8° from a": 3.49}, "birefringence_at_long_wavelengths": 0.172, "birefringence_at_589_nm": 0.213, "abbe_number": null, "onset_of_direct_absorption_at_1_per_μm_eV": 1.37, "onset_above_band_gap_eV": 0.26, "onset_of_direct_absorption_at_10_per_μm_eV": 2.03, "direct_absorption_at_589_nm_per_μm": 11, "efficiency_of_an_ideal_solar_cell_0.5_μm_thick_by_direct_absorption_percent": 25.9}, "ground_state": {"method": "r²SCAN+rVV10", "program": "dft", "energy_above_hull_meV_per_atom": 105, "magnetic_order": "none"}, "notes_on_the_results": {"notes": ["Every transition is moved up by 0.16 eV, which makes the least direct gap 1.10 eV, as in HSE06. That is also its band gap.", "The transition across r²SCAN+rVV10's least direct gap, at Γ, is weak: its Kane energy 2|p|²/m is 0.58 eV, as a mean over polarisations. The first transition at that point whose mean Kane energy is 1 eV or more lies 0.21 eV higher.", "Some polarisation reaches 1 per μm at 1.32 eV, and at 1.75 eV all of them do, a spread of 0.43 eV. The first polarisation lies at 10° from a and the last at 7° from c, 53° apart.", "Up to 8 eV, the mean ε₂, smoothed by 0.1 eV, has a peak of 11 at 3.5 eV.", "Light of 589 nm lies above the direct gap, so the index there is the real part of a complex one, which we haven't tested and which can change fast with the wavelength. The mean index rises by 0.1059 from 656 to 486 nm, for an Abbe number of 22.4, which doesn't count, since the crystal absorbs at or near those wavelengths.", "Sunlight (AM1.5G) offers 44.2 mA/cm² above the band gap of 1.10 eV, of which a film 500 nm thick on a mirror, with no reflection at its front, absorbs 35.1. With only the radiative loss of a perfect absorber with that gap, a film's efficiency would be 25.9%.", "Spin–orbit coupling, which is left out, narrows the least direct gap by 0.12 eV, and may move the onsets by as much.", "The remaining notes are on the crystal's structure and ground state.", "The crystal lies 105 meV per atom above another structure of this formula, one from the Materials Project in space group I4/mmm."]}, "run_times": {"this_property": ["HSE06 single point with band energies (14 atoms, 36 k-points, bands at 8 k-points): 28 s on 32 vCPUs (Intel Xeon).", "r²SCAN+rVV10 single point with independent-particle optics (14 atoms, 72 k-points, 36-point k-mesh for the optics, 195 bands, k·p interpolation between the k-points): 53 s on 16 vCPUs (Intel Xeon).", "r²SCAN+rVV10 single point with independent-particle optics (14 atoms, 72 k-points, 1 k-point for the optics, 64 empty bands): 29 s on 16 vCPUs (Intel Xeon).", "Together these used 37 vCPU-minutes."]}}